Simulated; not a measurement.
{"formula": "FeGeF4", "space_group": "C2/c", "property": "electric field gradients and quadrupole couplings", "method": {"name": "r²SCAN+U+rVV10 (U = 2.5 eV on Fe)", "program": "dft", "known_error": "In our tests on 74 crystals, none a known magnet or with a U, 83 quadrupole couplings lay typically 10% from the measured ones, but small ones can be far off, and in four salts with nearly degenerate d orbitals Fe's Mössbauer splittings were mostly 1.6 to 3 times too large."}, "notes": ["The gradients are for atoms at rest. Vzz is the tensor's principal value of largest size. A coupling is the size of eQVzz/h, for the isotope's tabulated quadrupole moment Q (Stone, IAEA, INDC(NDS)-0833, 2021). A site's number counts its element's sites in the structure's order.", "The gradients are those of the magnetic state, whose order, uneven filling of the orbitals or slight distortion can give a site a gradient or an asymmetry that the structure's symmetry forbids. Where it makes a site's atoms differ, the largest is given. An NQR line leaves out the hyperfine field of that order, which would split it.", "The remaining notes are on the crystal's structure and ground state.", "In our tests on five chlorides and bromides, the gap in r²SCAN with a U was up to 1.5 eV too narrow. We have tested no fluoride, whose gap may be several eV too narrow.", "r²SCAN+U+rVV10 can choose the wrong magnetic order, or give one to a crystal that really has none."], "caution": "The crystal's structure or ground state is in some doubt; see the notes after the results.", "values": {"sites": {"Fe": {"Vzz_1e21_V_per_m2": 15.0, "asymmetry": 0.17}, "Ge": {"Vzz_1e21_V_per_m2": -10.9, "asymmetry": 0.52, "Vzz_axis": "along b", "isotope": "73Ge", "quadrupole_coupling_size_MHz": 51.4, "highest_NQR_line_MHz": 8.38}, "F1": {"Vzz_1e21_V_per_m2": 10.4, "asymmetry": 0.69}, "F2": {"Vzz_1e21_V_per_m2": 10.1, "asymmetry": 0.17}}}, "structure": {"cell": {"a": 6.869, "b": 13.56, "c": 4.599, "beta": 129.04}, "sites": [["Fe", "4e", 0, 0.1854, 0.25], ["Ge", "4e", 0, 0.5884, 0.25], ["F", "8f", 0.1425, 0.3087, 0.6404], ["F", "8f", 0.1839, 0.1095, 0.7094]], "relaxed_in": "r²SCAN+U+rVV10 (U = 2.5 eV on Fe)", "starting_structure": "a calculated one from the Alexandria database"}, "ground_state": {"method": "r²SCAN+U+rVV10", "program": "dft", "energy_above_hull_meV_per_atom": 131, "magnetic_order": "antiferromagnetic"}, "notes_on_the_results": {"notes": ["By Löwdin's projections, Ge's p orbital along the axis of Vzz holds 0.55 electrons, and the two across it 0.36 each on average. These counts move charge from anions to cations, so they compare only between sites with like neighbours, and to about 0.03 electron. In our tests an imbalance of under 0.2 electron followed the gradient poorly.", "The remaining notes are on the crystal's structure and ground state.", "The electrons with a U may settle in several states, and this is the lowest that a search found in this cell."]}, "run_times": {"this_property": ["r²SCAN+U+rVV10 single point with electric field gradients (24 atoms, 120 k-points, spin-polarised): 71 s on 16 vCPUs (AMD EPYC).", "r²SCAN+U+rVV10 single point (24 atoms, 120 k-points, spin-polarised): 1.7 min on 16 vCPUs (AMD EPYC).", "Together these used 46 vCPU-minutes."]}}